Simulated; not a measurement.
{"formula": "Cu2ScO4", "space_group": "I4_1/a", "property": "band gap", "method": {"name": "HSE06, without phonons or spin–orbit coupling", "program": "dft", "known_error": "In our tests on nine magnetic oxides of copper, HSE06's gap was always wider than the measured one, by 1.4 eV on average."}, "notes": ["Whether the gap is direct is judged in the zone of the magnetic cell, which is twice as large as the crystal's primitive cell and folds its bands.", "HSE06 can hold up moments and open a false gap in a compound of more than divalent copper that is really a metal.", "The remaining notes are on the crystal's structure and ground state.", "r²SCAN can choose the wrong magnetic order, or give one to a crystal that really has none."], "caution": "The crystal's structure or ground state is in some doubt; see the notes after the results.", "values": {"band_gap_eV": 1.76, "gap_type": "direct", "least_direct_gap_eV": 1.76, "sizes_of_the_largest_moments_within_atomic_spheres_μB": {"Cu": 0.7}}, "structure": {"origin_choice": 2, "cell": {"a": 5.435, "c": 9.365}, "sites": [["Cu", "8c", 0, 0, 0], ["Sc", "4b", 0, 0.25, 0.625], ["O", "16f", 0.1548, 0.0547, 0.8219]], "relaxed_in": "r²SCAN", "starting_structure": "a calculated one from the Alexandria database"}, "ground_state": {"method": "r²SCAN", "program": "dft", "energy_above_hull_meV_per_atom": 5, "band_gap_eV": 0.33, "magnetic_order": "antiferromagnetic"}, "notes_on_the_results": {"notes": ["The remaining notes are on the crystal's structure and ground state.", "In its magnetic order, a distortion strains the crystal by up to 2.2% and shifts atoms by up to 0.04 Å, which is averaged out in the structure that is given."]}, "run_times": {"this_property": ["HSE06 single point with band energies (28 atoms, 32 k-points, bands at 2 k-points, spin-polarised): 8.5 min on 16 vCPUs (AMD EPYC)."]}}